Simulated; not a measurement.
{"material": "amorphous AlN", "defect": "C in place of N", "method": "These results are calculated by density functional theory, in the hybrid HSE06 unless a key names another functional. The film is modelled by 6 periodic cells, with no surface, which were chosen from 12 for a low energy and a wide gap. First the learned potential PET-MAD-S 1.6 quenched them from the melt at about 100 K/ps, with springs to keep hot anions from pairing. r²SCAN then aged each by keeping whichever of over 100 local disturbances lowered it, and r²SCAN+rVV10 relaxed it to zero stress. Plain r²SCAN then relaxed its atoms once more. Each site is a random N atom of a cell. The film only relaxes about the defect, and isn't melted or annealed with it, so an impurity that was there during growth may be bonded otherwise. Our plane-wave PAW DFT code relaxed each charge at fixed volume and spin, first in r²SCAN (500 eV) from distorted starts and from the neighbouring charges' structures, and then in HSE06 (450 eV) from the best of those, at the k-point (¼, ¼, ¼), with Γ too for the band edges. Spin–orbit coupling and zero-point motion are left out. Charged cells have Kumagai and Oba's correction, and vertical levels that of Gake et al., both in our own code, with the film's dielectric constants from perturbation theory in r²SCAN, at Γ in one to three of its cells.", "known_error": "In our tests, mostly on vacancies, H and main-group guests in oxides and nitrides, a site's thermodynamic level in HSE06 moved by 0.05 eV in VASP at the same structures (root mean square), by 0.2 in a cell four times as large, and by 0.2 with 60% more starts, which moved a mean of six sites by 0.1. Most hardly moved, and a few by 1 eV or more. Those starts moved HSE06's vertical levels by 0.4 eV, and formation energies in both HSE06 and r²SCAN by 0.2, apart from two sites in Si₃N₄. Where we compared them, HSE06's gaps of such cells lay from about 1.5 eV under measured ones (SiO₂ and AlN) to about 1 over (Nb₂O₅), so whether a level near an edge is in a real film's gap isn't settled.", "check_against_measurements": "We found no measured level of an identified defect in an amorphous nitride. In HSE06, eleven vertical levels in amorphous oxides were 0.9 eV from measured absorption, photoemission and detrapping energies (root mean square), which misses our bar of 0.6, though an absorption also has the attraction that these leave out. The error in a change was 1.2 eV, against 2.1 for predicting none. HSE06's thermodynamic levels in two silicate glasses failed against redox potentials in melts: under 80% of pairs were in order, and changes were worse than predicting none. A melt compensates each charge and these cells don't, and the errors follow the defect's charge, by about 1 eV for each unit.", "definitions": "A level is the Fermi level at which two relaxed charges are equal in energy, whatever barrier lies between them. A vertical level keeps the atoms of its first charge, and has no attraction between electron and hole. Each method's edges are its own highest filled and lowest empty levels of the same cell with nothing added. They can be tail states, and they and the film's own traps can lie on the miscoordinated atoms that a fast quench leaves. U is the level at which a charge gains an electron less that at which it loses one. It is given only at sites where every carrier is on or beside the defect, so its mean needn't be the difference of the mean levels. A carrier counts as spread if under about half of it lies in a sphere of 15 atoms' volume. So small a cell can't hold a shallow, hydrogen-like state. A state with no unpaired electron is spin-restricted. Each method has its own state of each charge, which is the lowest that it found, except that one with a spread carrier has to be 0.7 eV lower to count, and one with a carrier trapped elsewhere 0.5 eV. Charges that weren't tried can be lower, as the film itself can trap further carriers. A bond is any contact within 0.45 Å of the covalent radii's sum that no third atom bridges at over 80°. Formation energies have the Fermi level at the method's own valence edge, and exchange atoms with graphite and N₂ molecules. They leave out what the glass itself gained, where undoing the defect shows a gain. An atom's spin or share is that in its Voronoi cell.", "charges_tried": ["+2", "+1", "0", "−1"], "site": "6 of 6", "place_angstrom": [5.96, 9.05, 4.88], "bonds_of_the_N_that_was_there_in_r2scan": "Al at 1.82, Al at 1.83, Al at 1.85, Al at 1.85 Å", "the_host_cells_atoms_by_number_of_bonds_in_r2scan": {"Al": {"4": 51, "5": 3}, "N": {"3": 1, "4": 49, "5": 4}}, "structure_before_relaxing_made_from_the_r2scan_host": {"lattice_angstrom": [[10.345, -0.01, -0.03], [-0.01, 10.449, 0.136], [-0.03, 0.136, 10.866]], "positions_angstrom": {"Al1": [2.64, 5.75, 8.43], "Al2": [3.62, 6.28, 2.15], "Al3": [2.04, 7.48, 6.22], "Al4": [5.3, 8.12, 1.53], "Al5": [7.94, 7.96, 10.66], "Al6": [5.84, 3.14, 5.08], "Al7": [6.92, 2.48, 2.46], "Al8": [7.65, 4.36, 9.12], "Al9": [6.53, 1.86, 7.75], "Al10": [9.34, 6.82, 5.36], "Al11": [10.36, 9.59, 3.05], "Al12": [4.44, 0.67, 1.73], "Al13": [5.62, 0.11, 3.79], "Al14": [2.45, 4.37, 10.92], "Al15": [2.85, 9.92, 7.93], "Al16": [1.67, 7.42, 3.79], "Al17": [7.8, 7.5, 7.73], "Al18": [8.33, 1.03, 4.96], "Al19": [0.64, 2.03, 5.98], "Al20": [1.8, 2.66, 8.92], "Al21": [5.23, 5.73, 10.55], "Al22": [6.14, 2.59, 10.86], "Al23": [9.36, 6.73, 2.47], "Al24": [0.4, 8.05, 8.86], "Al25": [0.54, 1.56, 3.34], "Al26": [3.15, 2.39, 3.88], "Al27": [5.68, 9.65, 6.61], "Al28": [4.69, 4.04, 8.49], "Al29": [10.06, 10.11, 10.99], "Al30": [8.53, 9.84, 7.49], "Al31": [0.27, 9.4, 5.95], "Al32": [2.78, 9.32, 10.89], "Al33": [9.11, 4.09, 4.35], "Al34": [3.48, 5.15, 5.01], "Al35": [10.17, 5.59, 10.41], "Al36": [7.68, 0.61, 10.3], "Al37": [5.56, 6.44, 7.21], "Al38": [9.65, 2.34, 0.02], "Al39": [3.6, 1.76, 6.74], "Al40": [4.8, 7.65, 4.52], "Al41": [7.97, 4.5, 6.61], "Al42": [4.19, 0.7, 9.64], "Al43": [6.62, 5.7, 3.8], "Al44": [1.18, 4.6, 2.5], "Al45": [5.08, 8.02, 9.23], "Al46": [2.92, 10.09, 4.82], "Al47": [0.63, 4.9, 7.14], "Al48": [1.4, 7.38, 0.96], "Al49": [4.95, 3.97, 2.18], "Al50": [7.71, 8.61, 4.57], "Al51": [1.81, 1.55, 1.06], "Al52": [8.36, 4.76, 1.29], "Al53": [7.67, 10.29, 2.05], "Al54": [9.46, 1.95, 8.0], "N55": [5.98, 4.13, 9.87], "N56": [0.46, 7.91, 2.46], "N57": [3.27, 7.87, 1.24], "N58": [9.7, 2.33, 4.52], "N59": [6.03, 7.5, 10.78], "N60": [3.22, 0.49, 0.4], "N61": [3.07, 8.22, 4.76], "N62": [5.84, 9.87, 2.08], "N63": [0.7, 6.13, 8.79], "N64": [7.28, 4.28, 4.94], "N65": [0.55, 7.65, 5.19], "N66": [1.05, 10.38, 4.45], "N67": [7.84, 1.72, 0.98], "N68": [8.13, 6.94, 3.87], "N69": [2.37, 2.3, 5.52], "N70": [3.87, 0.68, 3.49], "N71": [0.99, 8.83, 10.5], "N72": [4.44, 6.21, 8.76], "N73": [2.98, 4.07, 9.14], "N74": [9.6, 5.1, 5.93], "N75": [1.31, 5.5, 0.75], "N76": [8.6, 8.37, 6.25], "N77": [0.31, 0.53, 1.61], "N78": [4.03, 4.94, 0.94], "N79": [1.45, 8.81, 7.45], "N80": [6.04, 1.22, 9.56], "N81": [8.82, 8.44, 8.93], "N82": [5.07, 6.1, 5.5], "N83": [7.96, 3.04, 7.82], "N84": [8.89, 6.48, 0.65], "N85": [5.23, 2.29, 1.53], "N86": [1.81, 2.74, 2.59], "N87": [3.94, 10.38, 6.47], "N88": [1.17, 2.86, 10.68], "N89": [6.04, 8.19, 7.69], "N90": [8.58, 10.01, 3.69], "N91": [6.69, 1.64, 4.13], "N92": [2.9, 1.29, 8.42], "N93": [3.86, 9.33, 9.39], "N94": [2.34, 5.64, 6.58], "N95": [5.27, 6.83, 2.89], "N96": [7.3, 5.74, 7.82], "N97": [5.13, 2.9, 6.97], "N98": [8.31, 9.46, 0.56], "N99": [9.69, 4.82, 2.73], "N100": [4.41, 3.75, 4.01], "N101": [9.81, 0.56, 6.61], "N102": [7.1, 0.41, 6.77], "N103": [9.38, 1.06, 9.64], "N104": [6.82, 4.38, 2.23], "N105": [8.92, 4.17, 10.49], "N106": [0.53, 3.06, 7.61], "N107": [2.39, 5.72, 3.46], "C108": [5.96, 9.05, 4.88]}}, "gap_in_hse06_ev": 3.47, "gap_in_r2scan_ev": 2.75, "levels": [{"charges": "+2/+1", "above_valence_edge_in_hse06_ev": 0.72, "below_conduction_edge_in_hse06_ev": 2.75, "above_valence_edge_in_r2scan_ev": 0.19}, {"charges": "+1/0", "above_valence_edge_in_hse06_ev": 0.78, "below_conduction_edge_in_hse06_ev": 2.69, "above_valence_edge_in_r2scan_ev": -0.02}, {"charges": "0/−1", "above_valence_edge_in_hse06_ev": 1.51, "below_conduction_edge_in_hse06_ev": 1.96, "above_valence_edge_in_r2scan_ev": 1.06}], "vertical_levels": [{"from_charge": "+2", "to_charge": "+1", "above_valence_edge_in_hse06_ev": 1.73, "below_conduction_edge_in_hse06_ev": 1.74}, {"from_charge": "+1", "to_charge": "+2", "above_valence_edge_in_hse06_ev": -0.39, "below_conduction_edge_in_hse06_ev": 3.85, "notes_on_hse06": ["Here it lies within the valence band."]}, {"from_charge": "0", "to_charge": "−1", "above_valence_edge_in_hse06_ev": 2.42, "below_conduction_edge_in_hse06_ev": 1.05}, {"from_charge": "−1", "to_charge": "0", "above_valence_edge_in_hse06_ev": 0.66, "below_conduction_edge_in_hse06_ev": 2.8}], "u_by_charge_in_hse06_ev": {"+1": 0.06, "0": 0.73}, "states_in_hse06": [{"charge": "+2", "unpaired_electrons": 1, "carriers": "on or beside the defect", "lowest_of_the_charges_tried_at_fermi_levels": "below 0.72 eV", "formation_energy_in_r2scan_ev": 4.89, "correction_included_in_hse06_ev": 0.71, "bonds_of_the_added_C": "N at 1.50, Al at 1.95, Al at 2.02, Al at 2.08 Å", "new_bonds_between_anions": ["N62–C108 at 1.50 Å"], "atoms_with_most_spin": [{"atom": "C108", "spin": 0.56}], "other_minima": [{"uncorrected_energy_over_this_in_hse06_ev": 0.81, "unpaired_electrons": 3, "carriers": "some trapped elsewhere in the film"}], "unpaired_electrons_tried_in_either_method": [1, 3], "starts": {"HSE06": 2, "r²SCAN": 14}, "largest_force_ev_per_angstrom": 0.016, "relaxed_positions_of_atoms_that_moved_over_0.15_angstrom": {"Al4": [5.29, 7.94, 1.52], "Al6": [5.85, 3.33, 5.18], "Al12": [4.54, 0.58, 1.94], "Al13": [5.38, 0.49, 4.63], "Al27": [5.52, 9.72, 7.24], "N60": [3.35, 0.41, 0.5], "N62": [5.85, 9.57, 2.43], "N76": [8.44, 8.35, 6.18], "N85": [5.28, 2.22, 1.66], "N87": [4.08, 10.48, 6.38], "N91": [6.72, 1.76, 4.36], "N95": [5.22, 6.65, 2.84], "N101": [9.67, 0.58, 6.52], "N102": [6.94, 0.35, 6.98], "C108": [5.87, 9.27, 3.9]}}, {"charge": "+1", "unpaired_electrons": 0, "carriers": "on or beside the defect", "lowest_of_the_charges_tried_at_fermi_levels": "above 0.72 eV and below 0.78 eV", "formation_energy_in_r2scan_ev": 5.08, "correction_included_in_hse06_ev": 0.18, "bonds_of_the_added_C": "N at 1.70, Al at 1.91, Al at 1.92, Al at 1.95 Å", "new_bonds_between_anions": ["N62–C108 at 1.70 Å"], "other_minima": [{"uncorrected_energy_over_this_in_hse06_ev": 0.03, "unpaired_electrons": 2, "carriers": "some trapped elsewhere in the film"}], "unpaired_electrons_tried_in_either_method": [0, 2], "starts": {"HSE06": 2, "r²SCAN": 17}, "largest_force_ev_per_angstrom": 0.046, "relaxed_positions_of_atoms_that_moved_over_0.15_angstrom": {"Al6": [5.84, 3.32, 5.15], "Al12": [4.53, 0.57, 1.91], "Al13": [5.39, 0.5, 4.45], "Al27": [5.65, 9.66, 6.84], "N60": [3.34, 0.42, 0.49], "N62": [5.87, 9.61, 2.47], "N87": [4.05, 10.47, 6.38], "N91": [6.71, 1.78, 4.3], "N95": [5.2, 6.66, 2.84], "C108": [5.89, 9.17, 4.11]}}, {"charge": "0", "unpaired_electrons": 1, "carriers": "on or beside the defect", "lowest_of_the_charges_tried_at_fermi_levels": "above 0.78 eV and below 1.51 eV", "formation_energy_in_r2scan_ev": 5.06, "bonds_of_the_added_C": "Al at 1.88, Al at 1.90, Al at 1.92, Al at 1.97 Å", "atoms_with_most_spin": [{"atom": "C108", "spin": 0.62}, {"atom": "N62", "spin": 0.11, "from_the_added_atom_angstrom": 2.8, "bonds": "Al at 1.89, Al at 1.90, Al at 1.92, Al at 2.03 Å"}], "unpaired_electrons_tried_in_either_method": [1], "starts": {"HSE06": 1, "r²SCAN": 12}, "largest_force_ev_per_angstrom": 0.034, "relaxed_positions_of_atoms_that_moved_over_0.15_angstrom": {"N82": [4.97, 6.01, 5.58]}}, {"charge": "−1", "unpaired_electrons": 0, "lowest_of_the_charges_tried_at_fermi_levels": "above 1.51 eV", "formation_energy_in_r2scan_ev": 6.12, "correction_included_in_hse06_ev": 0.19, "bonds_of_the_added_C": "Al at 1.83, Al at 1.84, Al at 1.86, Al at 1.86 Å", "unpaired_electrons_tried_in_either_method": [0], "starts": {"HSE06": 1, "r²SCAN": 6}, "largest_force_ev_per_angstrom": 0.048}]}